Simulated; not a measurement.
{"property": "energy of a planar fault", "host": "ZnO", "host_structure": "wurtzite", "fault": "I1 stacking fault on (0 0 0 1)", "condition": "+3% of normal strain", "series": ["The I1 stacking fault on (0 0 0 1) in wurtzite ZnO, by normal strain"], "definition": "The energy is the excess over the perfect crystal, for each unit of the fault's area. The strain lies along the normal, with the plane's lattice held. Every functional's energy is at r²SCAN's constant normal stress, and counts the work done against that, which is most of the strain's effect, so their agreement on it says little.", "method": "r²SCAN, with plane waves and PAW, in a periodic cell of 38 atoms with no vacuum, and one fault in its 51 Å. The stacking defines the structure, so none was searched for. The atoms and the cell relaxed along the normal, keeping the threefold symmetry. The plane waves faded out smoothly about a cutoff of 540 eV, with Gaussian smearing of 0.01 eV, and energies are taken to zero width. It was relaxed on 8×8×1 (generalised) k-points, and its energy is on 14×14×1 (generalised). The DFT code's search for lower electronic states ran on each final structure, and included magnetic ones. HSE06, PBEsol and LDA repeated it as single points on r²SCAN's structures, at 510, 510 and 510 eV. The structures were scaled by 0.999 for PBEsol and 0.986 for LDA, which brings the pure host to that functional's own volume. HSE06 took the coarser mesh, and its energies add r²SCAN's change from that to the finer one. TASK gave band edges alone. There is no spin–orbit coupling, and no vibration or temperature. Neighbours are listed out to 2.40 Å, or to 1.22 times the nearest one's distance if that is more.", "known_errors": "Against measured intrinsic, I2 and single Shockley faults in 20 semiconductors, the median error was 10% (6 mJ/m²) in r²SCAN, 11% in HSE06, 18% in PBEsol and 29% in LDA. r²SCAN missed by a factor of 1.7 to 4.6 in ZnO, where it was low, and in GaN, InN, BeO, ZnS and ZnSe, where it was high. Other stackings' energies weren't checked. Cells half as long again moved 14 faults' energies by 1.2 mJ/m² (0.5%) on average, and at most by 9 (2.5%). The effect of strain or of carriers hasn't been checked against measurements.", "fault_energy_mJ_per_m2": {"r2SCAN": 27.0, "HSE06": 31.9, "PBEsol": 20.8, "LDA": 20.8}, "agreement": "The methods agree on the sign. They span 11.1, or 44% of their mean size.", "band_edges": {"about": "These are one-electron levels of the repeated cell, with no exciton. Each shift is from the perfect crystal's edge, aligned by the atoms' potentials midway between faults, and a narrowing over the gap means that the bands overlap. r²SCAN looked for the edges at the crystal's valleys and along lines of the plane's zone, and the other functionals took its best k-points, which are in the cell's first two reciprocal vectors. A share is a level's within 5 Å of a fault's middle, where 21% of the atoms lie. A level that the fault binds weakly or repels depends on the faults' spacing, and on the field that their steps of potential leave between them. A shift away from the gap comes from the repetition, and a lone fault has none. Against 12 measured falls of an exciton's energy at stacking faults, HSE06's narrowing had a median error of 23% (0.03 eV). It was within 15% for six of seven faults in 4H-SiC and 78% too large for the (4,1) fault, and 31 to 52% too small in GaN, ZnO and GaAs. Other boundaries' levels weren't checked. Cells half as long again moved five narrowings by 0.02 eV (14%) on average, and more than doubled 3C-SiC's, which is polar.", "HSE06": {"perfect_gap_eV": 2.428, "narrowing_eV": 0.016, "last_filled_level": {"shift_eV": 0.008, "share_near_a_fault": 0.22, "k_in_the_plane": [0.0, 0.0]}, "first_empty_level": {"shift_eV": -0.008, "share_near_a_fault": 0.24, "k_in_the_plane": [0.0, 0.0]}}, "r2SCAN": {"perfect_gap_eV": 1.17, "narrowing_eV": 0.014, "last_filled_level": {"shift_eV": 0.007, "share_near_a_fault": 0.21, "k_in_the_plane": [0.0, 0.0]}, "first_empty_level": {"shift_eV": -0.007, "share_near_a_fault": 0.23, "k_in_the_plane": [0.0, 0.0]}}, "TASK": {"perfect_gap_eV": 2.152, "narrowing_eV": 0.02, "last_filled_level": {"shift_eV": 0.01, "share_near_a_fault": 0.22, "k_in_the_plane": [0.0, 0.0]}, "first_empty_level": {"shift_eV": -0.01, "share_near_a_fault": 0.25, "k_in_the_plane": [0.0, 0.0]}}, "agreement_on_the_narrowing": "The methods agree on the sign. They span 0.006, or 36% of their mean size."}, "rise_in_an_electron's_potential_energy_across_the_fault_towards_the_cation_face_eV": {"r2SCAN": -0.059, "HSE06": -0.068, "PBEsol": -0.05, "LDA": -0.051}, "at_the_fault_r2SCAN": {"energy_for_each_cell_of_the_plane_meV": 15.3, "area_of_that_cell_ang2": 9.07, "on_the_coarser_mesh_mJ_per_m2": 27.0, "expansion_along_the_normal_ang": 0.01, "layers_by_cubic_or_hexagonal_stacking": "hhhhhhhhhchhhhhhhhh", "nearest_inequivalent_atoms": [{"element": "O", "height_ang": -4.37, "stacking": "hexagonal", "neighbours_ang": "3 Zn at 1.989, 1 Zn at 2.001", "bader_charge_e": -1.29}, {"element": "Zn", "height_ang": -3.69, "stacking": "hexagonal", "neighbours_ang": "3 O at 1.989, 1 O at 2.001", "bader_charge_e": 1.29}, {"element": "O", "height_ang": -1.69, "stacking": "hexagonal", "neighbours_ang": "3 Zn at 1.989, 1 Zn at 2.001", "bader_charge_e": -1.28}, {"element": "Zn", "height_ang": -1.0, "stacking": "cubic", "neighbours_ang": "3 O at 1.989, 1 O at 2.006", "bader_charge_e": 1.28}, {"element": "O", "height_ang": 1.0, "stacking": "cubic", "neighbours_ang": "3 Zn at 1.989, 1 Zn at 2.006", "bader_charge_e": -1.28}, {"element": "Zn", "height_ang": 1.69, "stacking": "hexagonal", "neighbours_ang": "3 O at 1.989, 1 O at 2.001", "bader_charge_e": 1.28}, {"element": "O", "height_ang": 3.69, "stacking": "hexagonal", "neighbours_ang": "3 Zn at 1.989, 1 Zn at 2.001", "bader_charge_e": -1.29}, {"element": "Zn", "height_ang": 4.37, "stacking": "hexagonal", "neighbours_ang": "3 O at 1.989, 1 O at 2.001", "bader_charge_e": 1.29}]}, "perfect_crystal_r2SCAN": {"space_group": "P6_3mc (186)", "unstrained_cell_to_which_the_indices_refer": {"a_ang": 3.236, "b_ang": 3.236, "c_ang": 5.212, "alpha": 90.0, "beta": 90.0, "gamma": 120.0}, "bulk_modulus_at_fixed_shape_and_sites_GPa": 150, "unstrained_gap_eV": 1.26, "stress_xx_yy_zz_GPa_tension_positive": [3.0, 3.0, 6.6], "atoms": [{"element": "O", "neighbours_ang": "3 Zn at 1.989, 1 Zn at 2.001", "bader_charge_e": -1.29}, {"element": "Zn", "neighbours_ang": "3 O at 1.989, 1 O at 2.001", "bader_charge_e": 1.29}]}, "structure_r2SCAN": {"space_group": "R3m (160)", "cell_ang": [[3.236, 0.0, 0.0], [1.618, 2.802, 0.0], [-1.618, 0.934, 51.006]], "atoms_ang": ["Zn 0.000 0.000 -0.005", "O 1.618 2.802 1.997", "Zn 1.618 0.934 2.680", "O 1.618 0.934 4.681", "Zn 1.618 2.802 5.364", "O 1.618 2.802 7.365", "Zn 1.618 0.934 8.048", "O 1.618 0.934 10.049", "Zn 1.618 2.802 10.732", "O 1.618 2.802 12.733", "Zn 1.618 0.934 13.416", "O 1.618 0.934 15.417", "Zn 1.618 2.802 16.100", "O 1.618 2.802 18.101", "Zn 1.618 0.934 18.784", "O 1.618 0.934 20.785", "Zn 1.618 2.802 21.469", "O 1.618 2.802 23.470", "Zn 1.618 0.934 24.154", "O 1.618 0.934 26.160", "Zn 0.000 1.868 26.844", "O 0.000 1.868 28.845", "Zn 1.618 0.934 29.528", "O 1.618 0.934 31.529", "Zn 0.000 1.868 32.212", "O 0.000 1.868 34.213", "Zn 1.618 0.934 34.896", "O 1.618 0.934 36.897", "Zn 0.000 1.868 37.580", "O 0.000 1.868 39.582", "Zn 1.618 0.934 40.265", "O 1.618 0.934 42.266", "Zn 0.000 1.868 42.949", "O 0.000 1.868 44.950", "Zn 1.618 0.934 45.633", "O 1.618 0.934 47.634", "Zn 0.000 1.868 48.317", "O 0.000 1.868 50.318"]}, "run_times": ["r²SCAN relaxation of the perfect crystal, in the DFT code (4 atoms): 13 s on 8 vCPUs (AMD EPYC).", "r²SCAN relaxation of a fault, with single points of it and of the perfect crystal, in the DFT code (38 atoms): 176 s on 16 vCPUs (AMD EPYC).", "HSE06 single points on r²SCAN's structures, in the DFT code (40 atoms): 558 s on 16 vCPUs (AMD EPYC).", "PBEsol search for the perfect crystal's volume, in the DFT code (4 atoms): 4 s on 8 vCPUs (AMD EPYC).", "PBEsol single points on r²SCAN's structures, in the DFT code (38 atoms): 144 s on 16 vCPUs (AMD EPYC).", "LDA search for the perfect crystal's volume, in the DFT code (4 atoms): 6 s on 8 vCPUs (AMD EPYC).", "LDA single points on r²SCAN's structures, in the DFT code (38 atoms): 559 s on 16 vCPUs (Intel Xeon).", "TASK single points on r²SCAN's structures, in the DFT code (38 atoms): 462 s on 16 vCPUs (Intel Xeon)."]}